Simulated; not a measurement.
{"formula": "ScIr2Ga", "space_group": "P4/mmm", "property": "relaxed structure and formation energy", "method": {"name": "r²SCAN", "program": "our DFT code", "known_error": "On alloys and other crystals with few anions or none in our tests, it missed measured formation enthalpies by 0.05 eV per atom and volumes by 1.5% on average. Its competing phases and elements may have used any of our builds. Put on one zero, their energies agreed within 0.13 meV per atom in nine of ten, but about one magnetic run in fifty ended in another state."}, "notes": ["A learned potential took the relaxation's first steps, and DFT finished it. No distortion of lower symmetry was looked for, except any that an order of spins or orbitals brings, so the crystal may be unstable against one.", "The values with spin–orbit coupling rest on a further run, with no atom moved. All the others leave it out. In our tests on six compounds, our DFT code and VASP differed by 0.01 eV per atom on average in the coupling's effect on the formation energy.", "The hull is built from a list of measured and predicted phases of these elements, in the same method. Most of those were relaxed by a learned potential and then loosely by DFT, which in a few left the potential's cell as it was.", "In our tests the cohesive energies of 22 transition metals missed by 0.4 eV per atom on average, and a compound carries its elements' errors in proportion.", "The states at the Fermi level are averaged over about 0.1 eV.", "The formation energy is relative to hcp Sc (ferromagnetic in r²SCAN, unlike the real metal; the moments lower that metal by about 40 meV per Sc atom), fcc Ir and α-Ga."], "values": {"formation_energy_eV_per_atom": -0.82, "energy_above_hull_meV_per_atom": 53, "cohesive_energy_eV_per_atom": 6.1, "band_gap_eV": 0.0, "states_at_fermi_level_per_eV_per_atom": 0.34, "unenhanced_sommerfeld_coefficient_mJ_per_K2_per_mol_of_atoms": 0.79, "density_g_per_cm3": 13.69, "volume_Å3_per_atom": 15.13, "magnetic_order": "none", "formation_energy_with_spin_orbit_eV_per_atom": -0.796, "band_gap_with_spin_orbit_eV": 0.0, "states_at_fermi_level_with_spin_orbit_per_eV_per_atom": 0.28, "dimensions_of_bonding": 3, "is_polar": false, "nearest_neighbours_Å": {"Ir–Ga": 2.65, "Sc–Ir": 2.75}, "neighbours": {"Sc": "8 Ir at 2.75 Å, 2 Ga at 3.05 Å and 4 Sc at 3.15 Å", "Ir": "4 Ga at 2.65 Å, 4 Sc at 2.75 Å and 6 Ir (1 at 2.87, 4 at 3.15 and 1 at 3.23 Å)", "Ga": "8 Ir at 2.65 Å and 2 Sc at 3.05 Å"}, "shortest_distances_of_other_pairs_Å": {"Ga–Ga": 3.15}, "lowest_mixture_of_other_formulas": [{"formula": "Sc3Ir5Ga2", "space_group": "R-3m", "share_of_atoms": 0.5, "formation_energy_eV_per_atom": -0.912, "structure_is_from": "our own calculations"}, {"formula": "Sc2Ir5Ga3", "space_group": "R-3m", "share_of_atoms": 0.5, "formation_energy_eV_per_atom": -0.787, "structure_is_from": "our own calculations"}], "energy_above_that_mixture_meV_per_atom": 30}, "structure": {"cell": {"a": 3.149, "c": 6.106}, "sites": [["Sc", "1a", 0, 0, 0], ["Ir", "2h", 0.5, 0.5, 0.2646], ["Ga", "1b", 0, 0, 0.5]], "relaxed_in": "r²SCAN", "before_relaxation": {"source": "a calculated one from the Open Quantum Materials Database", "space_group": "P4/mmm", "cell": {"a": 3.174, "c": 6.139}, "sites": [["Sc", "1a", 0, 0, 0], ["Ir", "2h", 0.5, 0.5, 0.2637], ["Ga", "1b", 0, 0, 0.5]]}}, "notes_on_the_results": {"notes": ["The crystal lies 53 meV per atom above another structure of this formula, one from the Materials Project in space group Fm-3m. That structure has a formation energy of −0.872 eV per atom and 15.0 Å³ per atom, and is listed with 4 atoms in its primitive cell. On its own mesh of k-points, that structure's gap is zero in r²SCAN.", "No lower state came from starting with parallel spins."]}, "run_times": {"relaxation_and_ground_state": ["The learned potential PET-MAD, first guess at the structure, which DFT may not use (4 atoms): 13 s on 4 vCPUs (Intel Xeon).", "Our DFT code, r²SCAN single point, 4 runs (4 atoms): from 5 s (150 k-points, spin-polarised) to 12 s (512 k-points, spin-polarised, light settings) on 4 vCPUs (Intel Xeon), summing to 33 s.", "Our DFT code, r²SCAN relaxation (4 atoms, 576 k-points, 5 steps): 13 s on 4 vCPUs (Intel Xeon).", "Our DFT code, r²SCAN relaxation (4 atoms, 3,388 k-points, 4 steps): 13 s on 16 vCPUs (Intel Xeon).", "Our DFT code, r²SCAN single point with band energies (4 atoms, 810 k-points, bands at 325 k-points): 13 s on 4 vCPUs (Intel Xeon).", "Our DFT code, r²SCAN single point with density of states (4 atoms, 2,250 k-points): 21 s on 4 vCPUs (Intel Xeon).", "Our DFT code, r²SCAN+SOC single point with density of states (4 atoms, 2,250 k-points): 19 s on 16 vCPUs (Intel Xeon).", "Together these used 15 vCPU-minutes."]}}